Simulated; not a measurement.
{"formula": "MgFeGaO4", "space_group": "Imma", "property": "a calculation that gave no result", "of": {"calculation": "magnetocrystalline anisotropy", "settings": {"functional": "r2SCAN", "self-consistent": false}}, "method": {"name": "magnetocrystalline anisotropy, for the crystal as relaxed in r²SCAN+U (U = 2.5 eV on Fe)", "program": "dft"}, "notes": ["The remaining notes are on the crystal's structure and ground state.", "In our tests on oxides, the gap in r²SCAN with a U missed measured ones by 0.5 eV on average, and was about as often too wide as too narrow.", "r²SCAN+U can choose the wrong magnetic order, or give one to a crystal that really has none."], "structure": {"cell": {"a": 5.948, "b": 5.929, "c": 8.426}, "sites": [["Mg", "4e", 0, 0.25, 0.6259], ["Fe", "4c", 0.25, 0.25, 0.25], ["Ga", "4a", 0, 0, 0], ["O", "8h", 0, 0.0182, 0.2367], ["O", "8i", 0.226, 0.25, 0.0084]], "relaxed_in": "r²SCAN+U (U = 2.5 eV on Fe)", "starting_structure": "a calculated one, made by putting other elements into a structure from the Materials Project or the Crystallography Open Database and relaxing it with the learned potential PET-OMat"}, "ground_state": {"method": "r²SCAN+U", "program": "dft", "energy_above_hull_meV_per_atom": 38, "magnetic_order": "antiferromagnetic"}, "notes_on_the_results": {"notes": ["The anisotropy is not settled, since the spins' response to spin–orbit coupling comes out unstable. An unstable response may be the method's fault, or the calculated collinear order may be no minimum."]}, "run_times": {"this_calculation": ["r²SCAN single point with force-theorem magnetic anisotropy, stopped by an error, 3 runs (28 atoms, 32 k-points, spin-polarised): 41 to 73 s each on 16 vCPUs (AMD EPYC), summing to 2.6 min."]}}